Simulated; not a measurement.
{"formula": "Ag2CdGeTe2Se2", "space_group": "Fmm2", "property": "optical response and colour of a metal", "method": {"name": "r²SCAN+rVV10", "program": "dft", "known_error": "In our tests on 21 metals, its reflectance near 633 nm missed the measured one by 4 percentage points in the median, but by 19 to 28 in copper, TiN and AuAl₂, and in an earlier test by 38 in VN."}, "notes": ["The spectrum is that of independent particles, without local fields or spin–orbit coupling. The free electrons' damping isn't calculated, but taken as 0.1 eV. The transitions between bands are smeared by 0.1 eV, and their lifetimes, which would smooth peaks and dips, are left out.", "A reflectance is a flat surface's at normal incidence, and the colour is that of its mirror reflection in daylight. They and ε are means over polarisations. The film is free-standing and has that mean ε, and the sunlight is AM1.5G. The sphere is far smaller than the wavelength, and a value for a range is a mean over photon energy. The dip is the lowest clear local minimum from 390 to 750 nm, and its place is only rough.", "r²SCAN+rVV10 puts the filled d bands of Ag too high, so any transitions from them begin too low, in a true metal by some tenths of an eV.", "The remaining notes are on the crystal's structure and ground state.", "r²SCAN+rVV10 puts Cu's and Ag's filled d levels too high, so such a compound's gap is typically 0.6 to 1.1 eV too narrow, and can close."], "caution": "Some of these results are doubtful; see the notes after them.", "structure": {"cell": {"a": 8.509, "b": 8.783, "c": 12.304}, "sites": [["Ag", "8b", 0.25, 0.25, 0], ["Cd", "4a", 0, 0, 0.228], ["Ge", "4a", 0, 0, 0.7314], ["Te", "8c", 0, 0.2349, 0.8582], ["Se", "8d", 0.2265, 0, 0.6141]], "relaxed_in": "r²SCAN+rVV10", "starting_structure": "a calculated one from the Open Quantum Materials Database"}, "values": {"unscreened_plasma_energy_of_free_electrons_eV": null, "polarisation_of_plasmon_and_onset": "none, as they are those of the mean ε", "lowest_plasmon_eV": null, "interband_onset_eV": null, "reflectance_percent": {"450 nm": 30, "550 nm": 26, "633 nm": 28, "650 nm": 28}, "permittivity_at_633_nm": {"ε1": 7.3, "ε2": 5.1}, "dip_in_reflectance": {"wavelength_nm": 530, "reflectance_percent": 25}, "interband_ε2": {"0.5 eV": 1.9, "0.75 eV": 2.6, "1 eV": 3.8, "1.25 eV": 3.4, "1.5 eV": 4.4, "2 eV": 4.9, "3 eV": 5.5, "5 eV": 7.5}, "colour_CIELAB": {"L*": 58, "a*": 4, "b*": -5, "C*": 6}, "sunlight_absorbed_by_an_opaque_piece_percent": 71, "daylight_through_a_10_nm_film_percent": 61, "width_of_hyperbolic_range_eV": 0.0, "absorption_of_a_small_sphere_in_water_um2_per_um3": {"400 to 700 nm": 7.4, "700 to 1350 nm": 2.9}, "mean_interband_ε2_from_800_to_2500_nm": 3.2}, "ground_state": {"method": "r²SCAN+rVV10", "program": "dft", "energy_above_hull_meV_per_atom": 44, "magnetic_order": "none"}, "notes_on_the_results": {"notes": ["In this method it is a semimetal, whose few free carriers depend on how the Fermi level is smeared. Their plasma energy comes out about 0.1 eV (0.2 along a, 0.1 along b and 0.1 along c), which is too rough to count as a value, and the plasmon gets none either.", "Up to 8 eV, the mean ε₂ of the transitions between bands has local peaks of 6.2 at 1.8 eV, 9.5 at 4.4 eV and 9.2 at 5.4 eV. It is already over 1 at 0.3 eV, the lowest energy that is looked at, so no onset is given.", "At 633 nm, depending on the polarisation, it reflects 23% along a, 28% along b and 32% along c, a contrast of 9 points.", "Between 0.5 and 5 eV, a small sphere of it in water absorbs with its most prominent peak at 2.16 eV, where its cross-section for each volume is 7.1 μm² per μm³ and ε is 6.3 + 5.9i for the polarisation that absorbs most. By 5 eV that cross-section has risen further, to 43. The sphere's plasmon needs ε₁ near −3.5 and a small ε₂.", "From 5.99 eV to 6.36 eV, ε₁ is negative for one polarisation and positive for another, and that is the widest of several such stretches. But to count as hyperbolic it has to be larger in size than ε₂ in both, and no such range is 0.05 eV wide. Within that stretch it comes nearest at 6.08 eV, where ε is −1.4 + 10i along a, 0.17 + 6.4i along b and 0.68 + 7.4i along c."]}, "run_times": {"this_property": ["r²SCAN+rVV10 single point with independent-particle optics (8 atoms, 245 k-points, 63 empty bands): 81 min on 4 vCPUs (AMD EPYC)."]}}